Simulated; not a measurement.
{"material": "amorphous Hf₀.₉B₀.₁O₁.₉₅ on monolayer MoS₂", "family": "amorphous insulators on monolayer channels", "design": {"channel": "MoS2", "host": "Hf", "guest": "B", "share": 0.1, "nitrogen": 0}, "what": "one periodic stack of amorphous Hf₀.₉B₀.₁O₁.₉₅ and monolayer MoS₂, with two interfaces", "formula": "Hf34Mo12B4H8O78S24", "method": "A stack is periodic, with one perfect trigonal prismatic sheet of 12 formula units between the two faces of a film of the insulator. The film was melted and quenched alone by the learned potential PET-MAD, with every mass set to 25 u, and four hydrogens on each face, which extra anions balance (two H₂O in an oxide). Restraints kept it within 21 Å, the anions apart, and each hydrogen on an anion near its face. That potential, with D3's dispersion, laid the sheet on the film and set the stack's height. Then r²SCAN+rVV10 relaxed its atoms for up to about eight steps at Γ, and r²SCAN at one other k-point lined up the sheet and the film's middle by the potentials at their atoms. The insulator's edges are medians over 6 cells of the glass alone, which PET-MAD quenched and r²SCAN relaxed. They are from PBE0 with 1/ε∞ of exact exchange, in one snapshot of PET-MAD's zero-point and 300 K vibrations. The sheet is cut from the 2H crystal, as r²SCAN+rVV10 relaxes that. Its edges are the free sheet's in HSE06, each moved as spin–orbit coupling moves r²SCAN's. The code is our DFT code, but for the crystal, the spin–orbit shifts and the glass's ε∞, which are VASP's.", "check_against_measurements": {"summary": "This method failed its check, against 20 barriers for holes by photoemission on MoS₂ and WS₂ of one or more layers. A change of insulator was 1.31 eV off (root mean square), where 0.5 was allowed and predicting no change gives 1.28. The values were 1.0 eV off, and the worst, one each of TiO₂ and ZnO, 2.5 eV. Three changes of channel on silica were 0.95 eV off, against 0.57. Six conduction edges by internal photoemission were from 0.4 eV too low to 1.4 eV too high. These figures are from before hydrogen was tethered to the anions in the melt. The channel's gap, which the barrier for electrons subtracts, is unchecked, as are the density, the permittivity and the bonds.", "properties": {}}, "caveats": ["The barriers rest on the dipoles of the film's faces, which the potential and the assumed amount of hydrogen set, and the standard errors leave that out. The potential feels no long-range field, and nothing keeps a film unpolarised. So a stack's barriers are for the film's middle, between faces whose own can differ by 2 eV. An insulator that is grown on a sheet may meet it quite differently, and its screening of the sheet's gap isn't included.", "A stack has a gap if r²SCAN gives it over 0.3 eV at its one k-point. The others are averaged in, and the mean is unsound if they are the majority.", "By our own rule, a cell is partly crystallised if its cations' strongest Bragg peak is over half a perfect crystal's. Glassy ones have 0.15 to 0.4 of it, and some lie between.", "The hybrid's gaps of these glasses can miss those of real films by about 2 eV either way. Silica's is 9.9 eV against a measured 8.9 (Afanas'ev and Stesmans, 2000).", "The quick quench leaves defects in some films, such as molecules of water, or silicon with under four anions."], "against_photoemission": "This very pair wasn't compared. In the check's HfO₂ on multilayer MoS₂, the barrier for holes is 0.19 eV above the median of 2 series of measurements (whose values span 0.2 eV). This design may miss by another amount.", "this_stack": {"electron_barrier_ev": 2.096, "hole_barrier_ev": 2.083, "r2scan_gap_at_one_k_point_ev": 2.141}, "mean_of_all_stacks": {"electron_barrier_ev": 2.226, "hole_barrier_ev": 1.955, "percent_with_a_gap": 100.0}, "partly_crystallised": false, "strongest_bragg_peak_of_the_cations": 0.263, "closest_pair_across_without_hydrogen": {"atoms": "S–O", "angstrom": 3.09}, "hydrogens_on_no_anion": 0, "oxygens_with_two_or_more_hydrogens": 1, "quench_ps": 14.4, "structure_from_learned_potential": {"lattice_angstrom": [[11.0, 0.0, 0.0], [-5.5, 9.526, 0.0], [0.0, 0.0, 24.674]], "sites_fractional": [["Mo", 0.1642, 0.6724, 0.0566], ["S", 0.8303, 0.3385, 0.9931], ["S", 0.8284, 0.3387, 0.118], ["Mo", 0.3299, 0.0053, 0.0561], ["S", 0.9989, 0.6736, 0.9937], ["S", 0.9968, 0.6725, 0.1193], ["Mo", 0.1636, 0.1718, 0.0563], ["S", 0.8306, 0.8388, 0.993], ["S", 0.8301, 0.8393, 0.1192], ["Mo", 0.3301, 0.5057, 0.0562], ["S", 0.9976, 0.1723, 0.9937], ["S", 0.9969, 0.1713, 0.1192], ["Mo", 0.4971, 0.839, 0.0561], ["S", 0.1637, 0.5061, 0.9933], ["S", 0.1636, 0.5055, 0.1195], ["Mo", 0.4957, 0.3378, 0.0561], ["S", 0.1632, 0.0052, 0.9932], ["S", 0.1635, 0.0055, 0.1193], ["Mo", 0.6634, 0.6731, 0.0562], ["S", 0.3296, 0.3388, 0.9932], ["S", 0.3301, 0.339, 0.1192], ["Mo", 0.8302, 0.0052, 0.056], ["S", 0.4966, 0.6724, 0.9932], ["S", 0.4969, 0.6728, 0.1191], ["Mo", 0.6622, 0.1708, 0.0556], ["S", 0.3301, 0.8386, 0.9932], ["S", 0.3308, 0.8395, 0.1193], ["Mo", 0.8304, 0.5064, 0.0559], ["S", 0.496, 0.1715, 0.9929], ["S", 0.4964, 0.1719, 0.1189], ["Mo", 0.9968, 0.839, 0.0563], ["S", 0.6621, 0.5057, 0.9938], ["S", 0.663, 0.5059, 0.1189], ["Mo", 0.9975, 0.3386, 0.0563], ["S", 0.6636, 0.005, 0.9928], ["S", 0.6637, 0.0058, 0.1189], ["Hf", 0.9386, 0.2375, 0.6728], ["O", 0.1558, 0.7883, 0.7551], ["O", 0.0178, 0.1016, 0.6666], ["Hf", 0.5436, 0.7405, 0.5354], ["Hf", 0.6369, 0.5624, 0.6259], ["O", 0.5063, 0.7866, 0.455], ["O", 0.7838, 0.4331, 0.3708], ["O", 0.5077, 0.2417, 0.3468], ["O", 0.8125, 0.0688, 0.6152], ["O", 0.3452, 0.3373, 0.7596], ["O", 0.2014, 0.1183, 0.3889], ["Hf", 0.0522, 0.9551, 0.5115], ["O", 0.9165, 0.7655, 0.4733], ["O", 0.9195, 0.9016, 0.7363], ["O", 0.9902, 0.4974, 0.7878], ["Hf", 0.8588, 0.4048, 0.5458], ["O", 0.903, 0.1356, 0.7539], ["O", 0.95, 0.0495, 0.4614], ["O", 0.9467, 0.8185, 0.8279], ["O", 0.0535, 0.53, 0.2906], ["O", 0.7298, 0.9342, 0.8182], ["Hf", 0.6844, 0.0548, 0.7734], ["O", 0.3429, 0.5636, 0.5156], ["O", 0.6593, 0.257, 0.556], ["Hf", 0.7287, 0.9274, 0.4235], ["Hf", 0.2237, 0.5533, 0.5843], ["O", 0.5822, 0.4913, 0.3972], ["O", 0.959, 0.8906, 0.5891], ["O", 0.9449, 0.2917, 0.2281], ["O", 0.8249, 0.7175, 0.6679], ["O", 0.1712, 0.6736, 0.632], ["Hf", 0.5496, 0.3795, 0.7413], ["O", 0.2512, 0.0732, 0.5482], ["Hf", 0.1684, 0.1012, 0.6213], ["O", 0.8437, 0.5425, 0.8879], ["B", 0.5255, 0.4454, 0.5295], ["O", 0.4795, 0.3542, 0.4872], ["Hf", 0.9263, 0.9966, 0.8088], ["Hf", 0.3154, 0.5669, 0.4359], ["O", 0.0751, 0.5428, 0.5326], ["B", 0.2427, 0.2023, 0.7774], ["Hf", 0.0798, 0.2315, 0.3973], ["Hf", 0.1294, 0.6049, 0.7256], ["O", 0.3274, 0.9212, 0.3674], ["Hf", 0.4612, 0.1735, 0.5299], ["O", 0.6118, 0.8647, 0.3423], ["O", 0.1314, 0.3819, 0.6292], ["O", 0.8614, 0.51, 0.4741], ["O", 0.309, 0.2704, 0.6549], ["O", 0.8889, 0.264, 0.5057], ["Hf", 0.6411, 0.236, 0.646], ["O", 0.8682, 0.3433, 0.6234], ["O", 0.0114, 0.6781, 0.3924], ["Hf", 0.8936, 0.1658, 0.2907], ["O", 0.4557, 0.6093, 0.3744], ["O", 0.6664, 0.4191, 0.6689], ["O", 0.1134, 0.4477, 0.412], ["Hf", 0.0145, 0.3151, 0.8072], ["O", 0.4597, 0.1401, 0.4465], ["O", 0.0921, 0.2578, 0.3212], ["O", 0.5288, 0.5385, 0.6984], ["O", 0.6873, 0.1182, 0.2994], ["O", 0.7361, 0.1803, 0.7019], ["O", 0.2489, 0.7132, 0.4465], ["O", 0.1799, 0.9305, 0.652], ["Hf", 0.6645, 0.2077, 0.3632], ["O", 0.4153, 0.9633, 0.5213], ["Hf", 0.9317, 0.7284, 0.7478], ["O", 0.4945, 0.1869, 0.7107], ["O", 0.1266, 0.1911, 0.8012], ["O", 0.1186, 0.7994, 0.5514], ["O", 0.7964, 0.2428, 0.8195], ["O", 0.2547, 0.0874, 0.7704], ["O", 0.9684, 0.6117, 0.6911], ["Hf", 0.8292, 0.9101, 0.6614], ["O", 0.9814, 0.876, 0.3304], ["Hf", 0.415, 0.9249, 0.4408], ["O", 0.511, 0.383, 0.5785], ["O", 0.65, 0.7671, 0.6132], ["O", 0.72, 0.9169, 0.5095], ["Hf", 0.802, 0.602, 0.4187], ["O", 0.5856, 0.3225, 0.8123], ["Hf", 0.1497, 0.9153, 0.3769], ["O", 0.2807, 0.3613, 0.4244], ["Hf", 0.3423, 0.9855, 0.7357], ["O", 0.1624, 0.4438, 0.8565], ["O", 0.4174, 0.778, 0.5856], ["O", 0.9493, 0.1469, 0.8694], ["B", 0.5729, 0.6095, 0.3895], ["O", 0.8246, 0.5664, 0.5825], ["O", 0.6318, 0.0467, 0.4171], ["Hf", 0.0705, 0.6891, 0.4804], ["O", 0.8856, 0.2657, 0.3669], ["O", 0.3986, 0.5609, 0.6229], ["Hf", 0.3168, 0.8973, 0.5987], ["O", 0.409, 0.896, 0.6739], ["Hf", 0.7884, 0.4242, 0.8233], ["O", 0.4799, 0.9788, 0.7821], ["O", 0.1003, 0.3878, 0.7278], ["O", 0.4521, 0.1018, 0.6104], ["O", 0.6638, 0.8948, 0.7065], ["O", 0.7012, 0.7288, 0.4037], ["Hf", 0.8816, 0.1037, 0.5379], ["O", 0.8855, 0.0178, 0.3632], ["Hf", 0.4854, 0.7633, 0.6679], ["O", 0.3293, 0.6307, 0.7175], ["Hf", 0.4099, 0.2729, 0.4064], ["O", 0.1773, 0.9096, 0.4569], ["B", 0.9187, 0.9519, 0.319], ["O", 0.0727, 0.1401, 0.5533], ["Hf", 0.9879, 0.719, 0.6198], ["Hf", 0.9875, 0.4827, 0.3631], ["O", 0.5999, 0.5901, 0.5291], ["O", 0.8913, 0.9876, 0.2701], ["Hf", 0.3012, 0.4281, 0.689], ["O", 0.7612, 0.5526, 0.7692], ["H", 0.608, 0.9376, 0.3206], ["H", 0.5258, 0.7737, 0.3413], ["H", 0.0396, 0.4683, 0.26], ["H", 0.8827, 0.2937, 0.2011], ["H", 0.9281, 0.7589, 0.8593], ["H", 0.24, 0.445, 0.8745], ["H", 0.7826, 0.5383, 0.9167], ["H", 0.031, 0.1816, 0.8923]]}, "structure_after_r2scan": {"lattice_angstrom": [[11.0, 0.0, 0.0], [-5.5, 9.526, 0.0], [0.0, 0.0, 24.674]], "sites_fractional": [["Mo", 0.2245, 0.7468, 0.056], ["S", 0.8922, 0.4131, 0.9932], ["S", 0.8916, 0.4141, 0.1192], ["Mo", 0.3913, 0.0801, 0.0558], ["S", 0.0575, 0.7465, 0.9926], ["S", 0.0581, 0.7472, 0.1194], ["Mo", 0.2249, 0.2467, 0.056], ["S", 0.891, 0.9136, 0.9926], ["S", 0.8919, 0.9144, 0.1195], ["Mo", 0.3915, 0.5805, 0.0563], ["S", 0.0586, 0.2472, 0.9929], ["S", 0.0588, 0.2465, 0.1193], ["Mo", 0.5577, 0.9137, 0.0559], ["S", 0.2249, 0.5801, 0.9929], ["S", 0.2248, 0.5805, 0.1196], ["Mo", 0.5573, 0.4129, 0.0565], ["S", 0.2244, 0.0799, 0.9926], ["S", 0.2246, 0.0799, 0.1192], ["Mo", 0.7246, 0.7482, 0.0565], ["S", 0.3914, 0.4138, 0.9929], ["S", 0.3909, 0.4132, 0.1196], ["Mo", 0.8916, 0.0804, 0.056], ["S", 0.5579, 0.7471, 0.9929], ["S", 0.5578, 0.7476, 0.1197], ["Mo", 0.7247, 0.2467, 0.0561], ["S", 0.3912, 0.9134, 0.9925], ["S", 0.391, 0.9136, 0.1192], ["Mo", 0.8916, 0.5804, 0.0562], ["S", 0.5585, 0.2473, 0.9927], ["S", 0.5576, 0.2461, 0.1195], ["Mo", 0.0577, 0.9134, 0.056], ["S", 0.7234, 0.5808, 0.9943], ["S", 0.7246, 0.5806, 0.1196], ["Mo", 0.0587, 0.4135, 0.0563], ["S", 0.7248, 0.0804, 0.9926], ["S", 0.7245, 0.0797, 0.1192], ["Hf", 0.923, 0.2168, 0.6727], ["O", 0.1412, 0.7666, 0.7551], ["O", 0.0008, 0.0799, 0.6668], ["Hf", 0.5258, 0.7178, 0.5357], ["Hf", 0.6225, 0.5409, 0.6261], ["O", 0.4869, 0.7625, 0.4551], ["O", 0.7649, 0.4115, 0.3715], ["O", 0.4873, 0.2219, 0.3464], ["O", 0.7975, 0.0482, 0.615], ["O", 0.3301, 0.3166, 0.7594], ["O", 0.1811, 0.0946, 0.3895], ["Hf", 0.0362, 0.9332, 0.5118], ["O", 0.9025, 0.7458, 0.4722], ["O", 0.903, 0.8801, 0.7361], ["O", 0.9717, 0.475, 0.787], ["Hf", 0.8409, 0.3833, 0.5455], ["O", 0.8876, 0.1148, 0.7538], ["O", 0.9306, 0.0252, 0.4619], ["O", 0.9331, 0.7977, 0.8273], ["O", 0.0326, 0.5025, 0.2903], ["O", 0.7153, 0.9129, 0.8176], ["Hf", 0.6686, 0.0331, 0.7732], ["O", 0.324, 0.5402, 0.5159], ["O", 0.6419, 0.2366, 0.5553], ["Hf", 0.7063, 0.9035, 0.424], ["Hf", 0.2064, 0.5317, 0.5843], ["O", 0.5643, 0.469, 0.399], ["O", 0.943, 0.8691, 0.5889], ["O", 0.9105, 0.2621, 0.2278], ["O", 0.8092, 0.6961, 0.6679], ["O", 0.1549, 0.6536, 0.6313], ["Hf", 0.5339, 0.3579, 0.7409], ["O", 0.2346, 0.0492, 0.5489], ["Hf", 0.152, 0.0813, 0.6214], ["O", 0.8292, 0.5269, 0.886], ["B", 0.5055, 0.4226, 0.5294], ["O", 0.4546, 0.3289, 0.4878], ["Hf", 0.9116, 0.9754, 0.8089], ["Hf", 0.2963, 0.5432, 0.4362], ["O", 0.0572, 0.5204, 0.5328], ["B", 0.2274, 0.1822, 0.7774], ["Hf", 0.0592, 0.2076, 0.3976], ["Hf", 0.1126, 0.5832, 0.7258], ["O", 0.3096, 0.9004, 0.367], ["Hf", 0.4442, 0.1522, 0.5297], ["O", 0.5885, 0.8407, 0.3431], ["O", 0.1141, 0.3614, 0.6295], ["O", 0.843, 0.4899, 0.4743], ["O", 0.2924, 0.2508, 0.6545], ["O", 0.8725, 0.2427, 0.5059], ["Hf", 0.6251, 0.2143, 0.6458], ["O", 0.8508, 0.3213, 0.6229], ["O", 0.9963, 0.6557, 0.3922], ["Hf", 0.8691, 0.14, 0.2916], ["O", 0.4365, 0.5846, 0.3746], ["O", 0.6514, 0.3975, 0.6686], ["O", 0.094, 0.4255, 0.412], ["Hf", 0.9974, 0.2931, 0.8071], ["O", 0.445, 0.1202, 0.4458], ["O", 0.0693, 0.2337, 0.3216], ["O", 0.5136, 0.517, 0.6979], ["O", 0.664, 0.0943, 0.3013], ["O", 0.7205, 0.1595, 0.7018], ["O", 0.2313, 0.6906, 0.4469], ["O", 0.1623, 0.9091, 0.6519], ["Hf", 0.6421, 0.1856, 0.3645], ["O", 0.3992, 0.9424, 0.5212], ["Hf", 0.9155, 0.7068, 0.7475], ["O", 0.4785, 0.1655, 0.7101], ["O", 0.111, 0.1713, 0.8007], ["O", 0.1019, 0.7781, 0.5508], ["O", 0.7792, 0.2211, 0.819], ["O", 0.24, 0.0673, 0.7706], ["O", 0.9525, 0.5904, 0.691], ["Hf", 0.8126, 0.8886, 0.6615], ["O", 0.9552, 0.8488, 0.3334], ["Hf", 0.395, 0.9025, 0.4409], ["O", 0.4947, 0.3622, 0.5787], ["O", 0.6332, 0.7452, 0.6131], ["O", 0.6998, 0.8956, 0.5101], ["Hf", 0.7866, 0.583, 0.418], ["O", 0.5691, 0.3006, 0.8119], ["Hf", 0.1306, 0.8916, 0.377], ["O", 0.2603, 0.3385, 0.4244], ["Hf", 0.3269, 0.9643, 0.7357], ["O", 0.1443, 0.4213, 0.8563], ["O", 0.3999, 0.7568, 0.5851], ["O", 0.9329, 0.125, 0.8697], ["B", 0.5545, 0.5866, 0.3904], ["O", 0.8095, 0.5463, 0.5824], ["O", 0.612, 0.0236, 0.4178], ["Hf", 0.0534, 0.6662, 0.4805], ["O", 0.8637, 0.2426, 0.3673], ["O", 0.3817, 0.5409, 0.6232], ["Hf", 0.3003, 0.8773, 0.598], ["O", 0.3926, 0.8763, 0.6734], ["Hf", 0.7713, 0.403, 0.8233], ["O", 0.4637, 0.9573, 0.7821], ["O", 0.0852, 0.3665, 0.7282], ["O", 0.4357, 0.0809, 0.61], ["O", 0.6477, 0.8747, 0.7062], ["O", 0.6825, 0.7071, 0.4038], ["Hf", 0.8645, 0.0813, 0.5374], ["O", 0.8636, 0.9957, 0.3641], ["Hf", 0.4687, 0.7434, 0.6675], ["O", 0.3132, 0.6106, 0.7169], ["Hf", 0.3902, 0.2511, 0.4062], ["O", 0.1626, 0.8878, 0.4565], ["B", 0.895, 0.9263, 0.3206], ["O", 0.0564, 0.1186, 0.5533], ["Hf", 0.9728, 0.6983, 0.6199], ["Hf", 0.9672, 0.4578, 0.3629], ["O", 0.581, 0.5672, 0.5272], ["O", 0.8679, 0.9616, 0.2714], ["Hf", 0.2855, 0.408, 0.6894], ["O", 0.7456, 0.5304, 0.7683], ["H", 0.5818, 0.9119, 0.3213], ["H", 0.5064, 0.7469, 0.3408], ["H", 0.0208, 0.4456, 0.2585], ["H", 0.8426, 0.2697, 0.2057], ["H", 0.9162, 0.7369, 0.8584], ["H", 0.2295, 0.436, 0.8728], ["H", 0.7791, 0.5363, 0.9164], ["H", 0.0169, 0.166, 0.8916]]}, "definitions": "The barrier for holes is the channel's valence edge less the insulator's, and that for electrons is the insulator's conduction edge less the channel's. By our own rule, the glass's valence edge passes over one filled level for every 20 anions, which in oxides usually puts it 0.2 to 0.7 eV under the highest, and with nitrogen can put it further. Its conduction edge passes over up to as many empty levels that are spread over fewer than ten atoms.", "run_times": ["r²SCAN and HSE06 on the channel in our DFT code, 2 runs (3 to 12 atoms): 8 to 30 s each on 16 vCPUs (AMD EPYC, Intel Xeon).", "melt, quench and vibrations of the glass with PET-MAD, 6 runs (103 atoms): 1,745 to 2,161 s each on 4 vCPUs (AMD EPYC).", "r²SCAN relaxation of the glass in our DFT code, 6 runs (103 atoms): 133 to 695 s each on 16 vCPUs (AMD EPYC, Intel Xeon).", "levels of the glass in our DFT code, once with HSE06 and twice with dielectric-dependent PBE0, 6 runs (103 atoms): 471 to 980 s each on 16 vCPUs (AMD EPYC).", "melt and quench of the film with PET-MAD, 16 runs (124 atoms): 748 to 2,413 s each on 4 vCPUs (AMD EPYC, Intel Xeon).", "relaxation of the sheet on the film with PET-MAD and D3, 16 runs (160 atoms): 231 to 644 s each on 4 vCPUs (AMD EPYC, Intel Xeon).", "r²SCAN+rVV10 relaxation of the stack in our DFT code, 15 runs (160 atoms): 90 to 228 s each on 16 vCPUs (AMD EPYC, Intel Xeon).", "r²SCAN+rVV10 relaxation of the stack in our DFT code, with no result as it stopped with an error, 2 runs: 203 s each on 16 vCPUs (Intel Xeon)."]}